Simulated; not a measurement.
{"formula": "CaBr2·6H2O", "space_group": "P321", "property": "point defect", "of": {"defect": "Br vacancy"}, "method": {"name": "r²SCAN+rVV10 supercell at one k-point, searched from several starting structures in PBEsol, corrected for its size, and set against HSE06's band edges", "program": "VASP 6.6.1, with our DFT code for the band edges and the permittivity, and pydefect 0.10.1 for the correction", "known_error": "Seven anion vacancies' levels were 0.6 eV from measured ones on average; formation energies were 0.5 eV off for Schottky and Frenkel pairs, nearly all in halides, and a like calculation of neutral oxygen vacancies was 0.8 eV off."}, "notes": ["Charges from +1 to −1 were calculated, in a supercell of 126 atoms whose images lie 11.2 Å apart. There, at one mean-value k-point, away from Γ, VASP relaxed seven defect structures with PBEsol, and then, with r²SCAN+rVV10, the best at each charge that the defect held. A relaxation stops, often at its first step in the second functional, once it is predicted to gain under 4 meV more in the first or 8 meV in the second, and that gain is counted. One that runs out of steps may have up to 50 meV left. The size correction (after Kumagai and Oba) uses a static permittivity of 5.4 to 9.3 by axis.", "The remaining notes are on the crystal's structure and ground state.", "The gap in r²SCAN+rVV10 is typically 20 to 30% too narrow, by our tests."], "caution": "Some of these results are doubtful; see the notes after them.", "values": {"stable_charges": null, "transition_levels": null, "formation_energy_with_fermi_level_at_valence_band_top_eV": null, "formation_energy_with_fermi_level_in_mid_gap_eV": null}, "structure": {"cell": {"a": 8.053, "c": 3.903}, "sites": [["Ca", "1a", 0, 0, 0], ["O", "3e", 0.3015, 0, 0], ["O", "3f", 0.7952, 0, 0.5], ["H", "6g", 0.0968, 0.4229, 0.0984], ["H", "6g", 0.1097, 0.7759, 0.5286], ["Br", "2d", "1/3", "2/3", 0.4447]], "relaxed_in": "r²SCAN+rVV10", "starting_structure": "a measured one from the Crystallography Open Database"}, "ground_state": {"method": "r²SCAN+rVV10", "program": "our DFT code", "energy_above_hull_meV_per_atom": 0, "magnetic_order": "none"}, "notes_on_the_results": {"notes": ["The band edges are HSE06's, by our DFT code, 5.4 eV apart. Aligned by the mean electrostatic potential, HSE06's valence-band top lies 0.44 eV below r²SCAN+rVV10's, and its conduction-band bottom 0.38 eV above r²SCAN+rVV10's, whose gap is 4.54 eV with the supercell's settings. Unless it is said below, a deep level stays put while those edges move, so its depth changes by that edge's shift.", "The defect's levels aren't settled, since at a charge of −1 the whole cell rearranged. Started from the same rearrangement, the perfect supercell gains nothing that matters in PBEsol, so the rearrangement is the defect's own, and reaches too far for this cell.", "The study goes on without counting those runs of the defect, so none of the numbers below is settled. As the Fermi level rises through the gap, the defect's charge goes from +1 to 0, then −1. (+1/0) lies 4.38 eV above the valence-band top and 0.99 eV below the conduction-band bottom. (0/−1) lies 5.08 eV above the valence-band top and 0.29 eV below the conduction-band bottom. A missing state could only deepen the donor level.", "At a charge of +1, its 6 nearest H (at first 2.36 to 2.39 Å away) move about 0.25 Å outwards. At a charge of 0, with one unpaired electron and 59% of the atoms' spin on six O and one Br, its 6 nearest H (at first 2.36 to 2.39 Å away) move about 0.05 Å inwards. At a charge of −1, its 6 nearest H (at first 2.36 to 2.39 Å away) move about 0.15 Å inwards.", "Formation energy, not settled: 1.27 eV with the Fermi level in mid-gap (−1.42 eV at the valence-band top and 2.68 eV at the conduction-band bottom), under the conditions of growth that favour the defect most, with a chemical potential, counted from the element at 0 K, of −1.16 eV for Br, in equilibrium with H₂ gas at 1000 K and 1 bar, solid H₂O from the Materials Project and solid Ca(OH)₂ from the Materials Project. Under the conditions that favour it least, it costs 0.08 eV more. Where the energy is below zero, the defect would form until it had moved the Fermi level.", "At a charge of 0 the defect can capture a hole from the valence-band top, which frees 4.38 eV. Its luminescence isn't settled, since its levels aren't, so these numbers are only for information. The atoms then move, by 5.5 amu^½ Å in mass-weighted distance, and give 1.25 eV to phonons, so the emission peaks at 3.13 eV. Of that relaxation, 0.42 eV is the correction for the cell's size, mostly for the ions' polarisation beyond it. The motion and its forces are only those within the cell. By the forces that set off that motion, the phonons' mean energy is 140 meV, and so the Huang–Rhys factor is 9.0. That makes the band 0.98 eV wide at half its height in the cold, and 0.99 eV at 300 K. The two states' parabolas cross 2.0 eV up, which is the classical barrier to capture without light. Any error in HSE06's gap passes into these energies.", "At a charge of −1 at least one starting structure didn't settle, or rearranged the whole cell, and is left out.", "These further numbers aren't settled. Another state at a charge of −1 isn't counted, since the whole cell rearranged. If it is counted, then by r²SCAN+rVV10's own states, at +1, 0 and −1, (+1/−1) lies 1.79 eV below the conduction-band bottom.", "The remaining notes are on the crystal's structure and ground state.", "Its volume ends 5% smaller than in the measured structure from which it began. The calculation leaves out thermal and zero-point expansion."]}, "run_times": {"this_property": ["Our DFT code, r²SCAN single point, 2 runs (21 atoms): 8 s (45 k-points) and 10 s (250 k-points) on 4 vCPUs (AMD EPYC).", "Our DFT code, r²SCAN single point with band energies (21 atoms, 45 k-points, bands at 71 k-points): 7 s on 16 vCPUs (AMD EPYC).", "Our DFT code, r²SCAN single point with band energies (21 atoms, 45 k-points, bands at 4 k-points): 9 s on 4 vCPUs (AMD EPYC).", "Our DFT code, HSE06 single point (21 atoms, 36 k-points): 20 s on 16 vCPUs (Intel Xeon).", "Our DFT code, r²SCAN single point with band energies (21 atoms, 128 k-points, bands at 4 k-points): 12 s on 4 vCPUs (AMD EPYC).", "Our DFT code, r²SCAN DFPT Γ-point phonons, permittivity and Born charges with their ground state (21 atoms, 45 k-points, further k-points of its own for the field's response): 29 s on 16 vCPUs (AMD EPYC).", "pydefect, finite-size charge corrections, 10 runs: 2 to 3 s each on 4 vCPUs, summing to 23 s.", "Its runs, timed or not, include those on the perfect crystal, and any on an element, but not those behind its hull of competing phases."]}}